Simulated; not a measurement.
{"formula": "C14H8N2O9Ru3", "space_group": "P-1", "property": "Mössbauer parameters", "of": {"nucleus": "99Ru"}, "method": {"name": "r²SCAN+rVV10", "program": "dft", "known_error": "In our tests its isomer shifts missed 11 measured ones by 0.06 mm/s on average, of a range of 1.9."}, "notes": ["The parameters are for atoms at rest. Velocities are for the γ ray of 89.4 keV. The coupling is eQVzz, for the excited level's tabulated quadrupole moment Q of +231 mb (Stone, IAEA, INDC(NDS)-0833, 2021). A site's number counts its element's sites in the structure's order.", "The isomer shift is against Ru metal, from the density at the nucleus by a straight line that is fitted to the measured shifts of 11 sites. Four of those are complex ions, which we calculated in salts of our own choice. We haven't compared this nucleus's calculated couplings with measured ones.", "The remaining notes are on the crystal's structure and ground state.", "In a crystal of molecules, the gap in r²SCAN+rVV10 was typically 35 to 45% narrower than by G₀W₀ in our tests."], "values": {"sites": {"Ru1": {"isomer_shift_mm_per_s": -0.1, "quadrupole_coupling_mm_per_s": -0.78, "Vzz_1e21_V_per_m2": -10.1, "asymmetry": 0.55, "Vzz_axis": "towards a neighbouring C"}, "Ru2": {"isomer_shift_mm_per_s": -0.01, "quadrupole_coupling_mm_per_s": -0.51, "Vzz_1e21_V_per_m2": -6.62, "asymmetry": 0.56, "Vzz_axis": "towards a neighbouring C"}, "Ru3": {"isomer_shift_mm_per_s": -0.08, "quadrupole_coupling_mm_per_s": -0.71, "Vzz_1e21_V_per_m2": -9.18, "asymmetry": 0.21, "Vzz_axis": "towards a neighbouring C"}}, "mean_isomer_shift_mm_per_s": -0.07}, "structure": {"cell": {"a": 8.757, "b": 8.719, "c": 12.679, "alpha": 89.17, "beta": 93.99, "gamma": 111.51}, "sites": [["N", "2i", 0.0294, 0.3563, 0.3925], ["N", "2i", 0.1003, 0.6441, 0.7739], ["H", "2i", 0.0367, 0.6097, 0.2186], ["H", "2i", 0.0538, 0.2092, 0.5217], ["H", "2i", 0.0506, 0.4921, 0.1101], ["H", "2i", 0.0895, 0.6921, 0.4667], ["H", "2i", 0.1251, 0.4243, 0.5463], ["H", "2i", 0.2834, 0.402, 0.3977], ["H", "2i", 0.3134, 0.5191, 0.2147], ["H", "2i", 0.3478, 0.8278, 0.9046], ["Ru", "2i", 0.1982, 0.8956, 0.8357], ["Ru", "2i", 0.3419, 0.8669, 0.6514], ["Ru", "2i", 0.3475, 0.6644, 0.8205], ["C", "2i", 0.0291, 0.3209, 0.5052], ["C", "2i", 0.0483, 0.4934, 0.196], ["C", "2i", 0.0651, 0.9945, 0.7591], ["C", "2i", 0.0873, 0.8542, 0.9651], ["C", "2i", 0.1096, 0.6943, 0.6708], ["C", "2i", 0.1838, 0.4157, 0.348], ["C", "2i", 0.1976, 0.4775, 0.2512], ["C", "2i", 0.2687, 0.9949, 0.5533], ["C", "2i", 0.3095, 0.5306, 0.9443], ["C", "2i", 0.3561, 0.1054, 0.8675], ["C", "2i", 0.3608, 0.4976, 0.7318], ["C", "2i", 0.412, 0.7467, 0.5563], ["C", "2i", 0.4222, 0.2301, 0.1576], ["C", "2i", 0.4466, 0.9635, 0.312], ["O", "2i", 0.0236, 0.8331, 0.0427], ["O", "2i", 0.0067, 0.9371, 0.2872], ["O", "2i", 0.2232, 0.0681, 0.4907], ["O", "2i", 0.2841, 0.1573, 0.1416], ["O", "2i", 0.2992, 0.4499, 0.0176], ["O", "2i", 0.3225, 0.8613, 0.2888], ["O", "2i", 0.3679, 0.3934, 0.6805], ["O", "2i", 0.4557, 0.232, 0.8884], ["O", "2i", 0.4496, 0.6664, 0.5]], "relaxed_in": "r²SCAN+rVV10", "starting_structure": "a measured one from the Crystallography Open Database"}, "ground_state": {"method": "r²SCAN+rVV10", "program": "dft", "energy_above_hull_meV_per_atom": 264, "magnetic_order": "none"}, "notes_on_the_results": {"notes": ["By Löwdin's projections, Ru1's d orbitals hold 7.08 electrons, and dxy + dx²−y² − (dxz + dyz)/2 − dz² is −0.22, with z along the axis of Vzz; Ru2's d orbitals hold 7.08 electrons, and dxy + dx²−y² − (dxz + dyz)/2 − dz² is +0.08, with z along the axis of Vzz; Ru3's d orbitals hold 7.07 electrons, and dxy + dx²−y² − (dxz + dyz)/2 − dz² is −0.23, with z along the axis of Vzz. These counts move charge from anions to cations, so they compare only between sites with like neighbours, and to about 0.03 electron. A positive imbalance makes Vzz more positive, but uneven p orbitals, which aren't counted, often outweigh it."]}, "run_times": {"this_property": ["r²SCAN+rVV10 single point with electric field gradients (72 atoms, 48 k-points): 53 s on 16 vCPUs (Intel Xeon).", "r²SCAN+rVV10 single point (72 atoms, 48 k-points): 1.8 min on 16 vCPUs (Intel Xeon).", "Together these used 43 vCPU-minutes."]}}